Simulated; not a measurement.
{"formula": "Sr2Ti7O16", "space_group": "R-3", "property": "Seebeck coefficient against doping and temperature", "of": {"carriers": "holes"}, "method": {"name": "Boltzmann equation at a constant relaxation time, on r²SCAN's bands with spin–orbit coupling", "program": "The DFT code and BoltzTraP2 26.3.1", "known_error": "In our only tests with gaps over 1 eV in r²SCAN, on three oxides and TiCoSb, whose gaps reach 2.2 eV, it fell short of all 14 measured coefficients, typically by a third. Our checks add no k-points between the lines that a note describes, so a value can occasionally be off by several times what they show, above all where many bands cross near an edge, as in a supercell."}, "notes": ["Each mass is that of one parabolic band with as many holes and the same conductivity or Seebeck coefficient.", "The values without an axis are for grains of all orientations side by side.", "While one sign of carrier conducts, the coefficient depends on how the relaxation time changes with energy, and not on its length. The second set of values has scattering in proportion to the density of states, which in doped crystals missed measurements by more, nearly always falling short, and sometimes had the wrong sign.", "Doping only moves the Fermi level in the static crystal's bands, which is crude at 10²¹ per cm³. Phonon drag and polarons are left out, and whether the crystal can be so doped or so heated isn't calculated.", "The remaining notes are on the crystal's structure and ground state.", "The gap in r²SCAN is typically 20 to 30% too narrow, by our tests."], "caution": "Some of these results are doubtful; see the notes after them.", "values": {"net_doping_per_cm3": [1e+18, 1e+19, 1e+20, 1e+21], "seebeck_coefficient_microvolt_per_K": {"300 K": [714, 516, 321, 146], "600 K": [799, 601, 403, 210], "900 K": [837, 638, 440, 243]}, "seebeck_coefficient_with_scattering_by_density_of_states_microvolt_per_K": {"300 K": [642, 444, 252, 94], "600 K": [748, 550, 353, 170], "900 K": [802, 603, 406, 213]}, "seebeck_coefficient_by_axis_microvolt_per_K": {"a": {"300 K": [716, 518, 323, 147], "600 K": [803, 605, 407, 214], "900 K": [840, 641, 443, 246]}, "c": {"300 K": [706, 508, 314, 143], "600 K": [785, 587, 389, 194], "900 K": [824, 625, 427, 230]}}, "conductivity_over_relaxation_time_1e18_per_ohm_m_s": {"300 K": [0.0083, 0.083, 0.82, 7.7], "600 K": [0.0068, 0.068, 0.68, 6.4], "900 K": [0.0057, 0.057, 0.57, 5.4]}, "conductivity_over_relaxation_time_by_axis_1e18_per_ohm_m_s": {"a": {"300 K": [0.0097, 0.097, 0.97, 9.1], "600 K": [0.0082, 0.082, 0.82, 7.8], "900 K": [0.007, 0.07, 0.69, 6.7]}, "c": {"300 K": [0.0054, 0.054, 0.53, 4.8], "600 K": [0.0041, 0.041, 0.4, 3.7], "900 K": [0.0032, 0.032, 0.32, 3.0]}}, "fermi_level_below_the_valence_band_top_eV": {"300 K": [-0.15, -0.09, -0.02, 0.05], "600 K": [-0.36, -0.24, -0.12, 0.01], "900 K": [-0.59, -0.41, -0.23, -0.04]}, "conductivity_mass_in_electron_masses": {"300 K": [3.4, 3.4, 3.4, 3.7], "600 K": [4.1, 4.1, 4.2, 4.4], "900 K": [4.9, 4.9, 5.0, 5.2]}, "seebeck_mass_in_electron_masses": {"300 K": [5.5, 5.5, 5.6, 5.9], "600 K": [5.3, 5.3, 5.3, 5.2], "900 K": [4.8, 4.8, 4.7, 4.6]}, "highest_power_factor_over_relaxation_time_1e10_W_per_m_K2_s": {"300 K": 16, "600 K": 28, "900 K": 32}, "doping_at_that_power_factor_per_cm3": {"300 K": 1e+21, "600 K": 1e+21, "900 K": 1e+21}, "seebeck_coefficient_at_that_power_factor_microvolt_per_K": {"300 K": 146, "600 K": 210, "900 K": 243}, "gap_of_these_bands_eV": 2.97}, "structure": {"cell": {"a": 6.094, "c": 25.025}, "sites": [["Sr", "6c", 0, 0, 0.3333], ["Ti", "3a", 0, 0, 0], ["Ti", "18f", 0.0007, 0.3731, 0.8831], ["O", "6c", 0, 0, 0.2323], ["O", "6c", 0, 0, 0.4322], ["O", "18f", 0.0059, 0.2699, 0.9551], ["O", "18f", 0.0171, 0.2837, 0.1373]], "relaxed_in": "r²SCAN", "starting_structure": "a guess, made by putting other elements into a known structure and scaling its cell"}, "ground_state": {"method": "r²SCAN", "program": "dft", "energy_above_hull_meV_per_atom": 69, "magnetic_order": "none"}, "notes_on_the_results": {"notes": ["The bands have a gap of 2.97 eV, against a gap of 2.97 eV without spin–orbit coupling.", "Within 0.3 eV of their top, the valence bands have maxima at the zone-boundary point k = (0, 0, 1.5) (one valley), at Γ (one valley), at Γ (one valley, 0.03 eV lower) and at Γ (one valley, 0.04 eV lower). Here k is in the reciprocal axes of the conventional cell. Valleys with a barrier of under 15 meV between them count as one. Where two bands cross, the interpolation can make the crossing look like a valley.", "The sums count the calculated bands' states within 1.2 eV of the band edges, with BoltzTraP2's limit on the Fermi function's argument (fd._FD_XMAX) set to 60. For the second set, our script finds the mean squared velocity at each energy in bins of 0.005 meV, on up to eight randomly shifted k-meshes.", "BoltzTraP2 interpolated the bands from 505 k-points that symmetry leaves distinct, and misses further points near the edges by about 1 meV. The crystal's lattice planes lie up to 8.3 Å apart, so each k-point near a band edge was put on a line of 16 across the zone, at right angles to those planes. As a check, the sums were repeated with lines of half as many, and with a Fourier series that is smoother from one line to the next, each time with other random shifts. That changes the given tables of Seebeck coefficients and conductivities by 3% or less, with a coefficient's size taken as at least 86 μV/K and at most 500.", "The highest power factor is sought among the dopings of 10¹⁷ to 10²¹ per cm³ that give the coefficient the carriers' own sign, and leave the Fermi level within 0.5 eV of the gap. At 300, 600 and 900 K it is still rising at one of those limits."]}, "run_times": {"this_property": ["r²SCAN+SOC single point with band energies, 2 runs (25 atoms, 49 k-points): 30 s (bands at 35 k-points) and 71 s (bands at 163 k-points) on 16 vCPUs (AMD EPYC).", "r²SCAN+SOC single point with band energies, 2 runs (25 atoms, 49 k-points): 1.7 min (bands at 176 k-points) and 2.0 min (bands at 177 k-points) on 16 vCPUs (Intel Xeon).", "BoltzTraP2, band interpolation and Boltzmann transport, 3 runs (25 atoms, 27 bands): from 23 s (253 irreducible k-points) to 32 s (505 irreducible k-points) on 4 vCPUs (AMD EPYC), summing to 81 s.", "BoltzTraP2, band interpolation and search for valleys (25 atoms, 27 bands, 158 irreducible k-points): 2 s on 4 vCPUs (AMD EPYC).", "Together these used 92 vCPU-minutes."]}}